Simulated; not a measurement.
{"formula": "SrPt2Ga4", "space_group": "Pnma", "property": "electric field gradients and quadrupole couplings", "method": {"name": "r²SCAN", "program": "dft", "known_error": "These runs use's own PAW data, which differ from the ground state's."}, "notes": ["The gradients are for atoms at rest. Vzz is the tensor's principal value of largest size. A coupling is the size of eQVzz/h, for the isotope's tabulated quadrupole moment Q (Stone, IAEA, INDC(NDS)-0833, 2021). A site's number counts its element's sites in the structure's order.", "Spin–orbit coupling is left out, which can move the gradients at and beside Pt. In our tests it moved some heavy elements' by next to nothing, and Bi's in Bi₂Se₃ by over half."], "caution": "Some of these results are doubtful; see the notes after them.", "values": {"sites": {"Sr": {"Vzz_1e21_V_per_m2": 3.31, "asymmetry": 0.75, "isotope": "87Sr", "quadrupole_coupling_size_MHz": 24.4, "highest_NQR_line_MHz": 3.88}, "Pt1": {"Vzz_1e21_V_per_m2": -6.17, "asymmetry": 0.36, "Vzz_axis": "along b"}, "Pt2": {"Vzz_1e21_V_per_m2": 14.1, "asymmetry": 0.59, "Vzz_axis": "along c"}, "Ga1": {"Vzz_1e21_V_per_m2": -5.8, "asymmetry": 0.88, "isotope": "69Ga", "quadrupole_coupling_size_MHz": 24.0, "highest_NQR_line_MHz": 13.4}, "Ga2": {"Vzz_1e21_V_per_m2": 3.86, "asymmetry": 0.4, "isotope": "69Ga", "quadrupole_coupling_size_MHz": 16.0, "highest_NQR_line_MHz": 8.19}, "Ga3": {"Vzz_1e21_V_per_m2": -2.69, "asymmetry": 0.71, "isotope": "69Ga", "quadrupole_coupling_size_MHz": 11.1, "highest_NQR_line_MHz": 6.0}, "Ga4": {"Vzz_1e21_V_per_m2": 8.81, "asymmetry": 0.16, "isotope": "69Ga", "quadrupole_coupling_size_MHz": 36.4, "highest_NQR_line_MHz": 18.3}}}, "structure": {"cell": {"a": 17.333, "b": 4.404, "c": 6.707}, "sites": [["Sr", "4c", 0.1391, 0.25, 0.0112], ["Pt", "4c", 0.2148, 0.25, 0.522], ["Pt", "4c", 0.465, 0.25, 0.7563], ["Ga", "4c", 0.0697, 0.25, 0.4795], ["Ga", "4c", 0.3099, 0.25, 0.2196], ["Ga", "4c", 0.3145, 0.25, 0.8206], ["Ga", "4c", 0.4633, 0.25, 0.3326]], "relaxed_in": "r²SCAN", "starting_structure": "a calculated one from the Alexandria database"}, "ground_state": {"method": "r²SCAN", "program": "dft", "energy_above_hull_meV_per_atom": 50, "magnetic_order": "none"}, "notes_on_the_results": {"notes": ["At Pt1, a coarser mesh of k-points changes the gradient by 6%.", "At Pt2, a coarser mesh of k-points changes the gradient by 6%.", "By Löwdin's projections in the DFT code, Pt1's d orbitals hold 8.97 electrons, and dxy + dx²−y² − (dxz + dyz)/2 − dz² is +0.05, with z along the axis of Vzz; Pt2's d orbitals hold 9.00 electrons, and dxy + dx²−y² − (dxz + dyz)/2 − dz² is −0.07, with z along the axis of Vzz. These counts move charge from anions to cations, so they compare only between sites with like neighbours, and to about 0.03 electron. A positive imbalance makes Vzz more positive, but uneven p orbitals, which aren't counted, often outweigh it.", "The gradient at Pt1 and Pt2 is what is left of large parts that cancel.", "At Sr, Ga1, Ga2, Ga3 and Ga4, a coarser mesh of k-points may change the gradient by up to a quarter, or by 0.04 × 10²¹ V/m² where it is small.", "We haven't compared a gradient at Pt1 and Pt2 with measurement, so the known error doesn't cover it.", "Where the asymmetry is near 1, Vzz's sign and axis say little."]}, "run_times": {"this_property": ["r²SCAN single point with electric field gradients (28 atoms, 192 k-points): 3.0 min on 4 vCPUs (Intel Xeon).", "r²SCAN single point with electric field gradients on a coarser k-mesh as a check (28 atoms, 100 k-points): 1.7 min on 4 vCPUs (Intel Xeon).", "r²SCAN single point (28 atoms, 160 k-points): 81 s on 16 vCPUs (Intel Xeon).", "Together these used 40 vCPU-minutes."]}}